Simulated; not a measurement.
{"formula": "AuIn2PuO8", "space_group": "C2/m", "property": "magnetic ordering temperature, exchange couplings and magnons", "method": {"name": "r²SCAN+U (U = 1 eV on Pu) fit to collinear orders' energies, with a classical Monte Carlo", "program": "The DFT code and UppASD 6.0.2", "known_error": "Our tests had too few crystals with such spins to give its error."}, "notes": ["The couplings are from the energies of collinear orders, with the relaxed crystal held. 10 runs were made, in cells of up to 24 atoms. The k-meshes have 60 to 72 points.", "The Curie–Weiss temperature is much rougher than an ordering temperature, and can have the wrong sign where couplings compete.", "With the same couplings, quantum spins S would have mean-field and Curie–Weiss temperatures (S + 1)/S times as large as these classical ones.", "With a U the couplings and magnons may still be too strong. Classical spins order too low, which can hide that in the temperature.", "The remaining notes are on the crystal's structure and ground state.", "r²SCAN+U can choose the wrong magnetic order, or give one to a crystal that really has none."], "caution": "Some of these results are doubtful; see the notes after them.", "structure": {"cell": {"a": 7.211, "b": 6.665, "c": 6.757, "beta": 97.12}, "sites": [["Au", "2a", 0, 0, 0], ["In", "4i", 0.4677, 0, 0.2383], ["Pu", "2c", 0, 0, 0.5], ["O", "4g", 0, 0.3009, 0], ["O", "4h", 0, 0.3034, 0.5], ["O", "4i", 0.1721, 0, 0.2525], ["O", "4i", 0.2121, 0, 0.6762]], "relaxed_in": "r²SCAN+U (U = 1 eV on Pu)", "starting_structure": "a calculated one from the Alexandria database"}, "values": {"neel_temperature_K": null}, "ground_state": {"method": "r²SCAN+U", "program": "dft", "energy_above_hull_meV_per_atom": 125, "magnetic_order": "antiferromagnetic"}, "notes_on_the_results": {"notes": ["Because of the f moments of Pu, none of the figures below is given as a value.", "They are fitted to E = −Σ J e·e over pairs of unit vectors, so a positive J favours parallel spins. There are 5 couplings, out to 9.3 Å, which take in those of longer bonds. The fit has no separate term for 2 bonds within that reach, the shortest at 7.21 Å, so their couplings are either missing or taken in by others. They have as many terms as there are energies, so nothing tests the fit. The spins are Pu 1.0 μB, by the orders' net moments. Spin–orbit coupling is left out, and the functional describes the f moments of Pu badly, so what follows may be far from the truth.", "The chief couplings in meV, each with the first atom's number of such neighbours and how their spins lie: Pu–Pu −0.05 (4 at 4.91 Å, half opposed), −2.13 (2 at 6.67 Å, opposed), +0.06 (2 at 6.76 Å, parallel), 0.00 (4 at 7.98 Å, half opposed), −0.03 (2 at 9.25 Å, opposed).", "All of one atom's couplings add up to: Pu +4.45 meV. In such a sum each counts as positive where it favours this order. In the model, parallel spins lie 4.4 meV per spin above this order, with the structure held.", "In the model this order is stable against every small turn, so no spiral, canting or other order lies lower.", "In a classical Monte Carlo (UppASD) it orders at 4.8 K, against 17 K in mean field. In one direction the order has next to no stiffness, so the Monte Carlo's figure depends much on the shape of the sample that was simulated, and isn't given as a value. The Curie–Weiss temperature is −17 K for these classical spins.", "Magnons, by UppASD's linear spin-wave theory without anisotropy: their band is 9.4 meV wide, and long waves travel at 8.8 km/s in the fastest direction and 0.91 in the slowest.", "The remaining notes are on the crystal's structure and ground state.", "The ground state's moments on plutonium are the spins alone, without the orbital moments that spin–orbit coupling brings. The real moments on plutonium, and their order, may be quite different, or they may vanish."]}, "run_times": {"this_property": ["r²SCAN+U single point, 10 runs (24 atoms, spin-polarised): from 32 s to 68 s (both of those: 60 k-points) on 16 vCPUs, summing to 8.4 min.", "UppASD, classical Heisenberg Monte Carlo temperature scan with the model's ground state and spin waves (2 spins and 14 couplings per cell, supercells of some thousands of spins): 25 s on 16 vCPUs (AMD EPYC).", "Together these used 2.3 vCPU-hours."]}}